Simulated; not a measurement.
{"formula": "Ba4Pt2Br", "space_group": "R-3m", "property": "electric field gradients and quadrupole couplings", "method": {"name": "r²SCAN+rVV10", "program": "dft", "known_error": "In our tests on 74 crystals, 83 quadrupole couplings of various elements lay typically 10% from the measured ones, and within 25% four times in five, though small ones can be far off."}, "notes": ["The gradients are for atoms at rest. Vzz is the tensor's principal value of largest size. A coupling is the size of eQVzz/h, for the isotope's tabulated quadrupole moment Q (Stone, IAEA, INDC(NDS)-0833, 2021). A site's number counts its element's sites in the structure's order.", "Spin–orbit coupling is left out, which can move the gradients at and beside Pt. In our tests it moved some heavy elements' by next to nothing, and Bi's in Bi₂Se₃ by over half."], "caution": "Some of these results are doubtful; see the notes after them.", "values": {"sites": {"Ba1": {"Vzz_1e21_V_per_m2": 0.57, "asymmetry": 0.0, "isotope": "137Ba", "quadrupole_coupling_size_MHz": 3.25, "highest_NQR_line_MHz": 1.63}, "Ba2": {"Vzz_1e21_V_per_m2": -1.49, "asymmetry": 0.0, "isotope": "137Ba", "quadrupole_coupling_size_MHz": 8.5, "highest_NQR_line_MHz": 4.25}, "Pt": {"Vzz_1e21_V_per_m2": null}, "Br": {"Vzz_1e21_V_per_m2": 0.23, "asymmetry": 0.0, "Vzz_axis": "along c", "isotope": "79Br", "quadrupole_coupling_size_MHz": 1.69, "highest_NQR_line_MHz": 0.845}}}, "structure": {"cell": {"a": 4.516, "c": 46.352}, "sites": [["Ba", "6c", 0, 0, 0.1232], ["Ba", "6c", 0, 0, 0.2837], ["Pt", "6c", 0, 0, 0.4198], ["Br", "3a", 0, 0, 0]], "relaxed_in": "r²SCAN+rVV10", "starting_structure": "a calculated one from the Alexandria database"}, "ground_state": {"method": "r²SCAN+rVV10", "program": "dft", "energy_above_hull_meV_per_atom": 0, "magnetic_order": "none"}, "notes_on_the_results": {"notes": ["In 10²¹ V/m², Vzz comes out as −4.58 (asymmetry 0.00) at Pt. That isn't given as a value, since it's what is left of large parts that cancel, on which our codes have disagreed.", "At Br, a coarser mesh of k-points changes the gradient by 11%.", "By Löwdin's projections, Br's p orbital along the axis of Vzz holds 1.79 electrons, and the two across it 1.81 each on average. These counts move charge from anions to cations, so they compare only between sites with like neighbours, and to about 0.03 electron. In our tests an imbalance of under 0.2 electron followed the gradient poorly.", "At Ba1 and Ba2, a coarser mesh of k-points may change the gradient by up to a quarter, or by 0.04 × 10²¹ V/m² where it is small."]}, "run_times": {"this_property": ["r²SCAN+rVV10 single point with electric field gradients, 2 runs (7 atoms): 13 s (784 k-points) and 31 s (1,600 k-points) on 16 vCPUs (Intel Xeon).", "r²SCAN+rVV10 single point (7 atoms, 432 k-points): 36 s on 4 vCPUs (Intel Xeon).", "Together these used 14 vCPU-minutes."]}}